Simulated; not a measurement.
{"formula": "Ba4SrBi3O12", "space_group": "Im-3m", "property": "orbital make-up of the electronic states", "method": {"name": "r²SCAN, with Löwdin's projections of the states", "program": "our DFT code", "known_error": "In our tests on 61 crystals, our DFT code and VASP agreed within 0.05 eV on a centre and 1 point on a share nine times in ten, but another choice of orbitals often changes a share by 10 to 60% of itself, and typically moves a centre by 0.1 eV, or by 0.3 for an early metal's d and 0.7 for a metal's p."}, "notes": ["Our DFT code projects the states on free atoms' orbitals, made orthogonal by Löwdin's method, and our own script averages over energy, so counts and shares are approximate.", "A shell's centre is the mean energy of the middle 80% of its filled states, over all its element's atoms, and its marks are the means around their 10% and 90% points. Its count includes its share of the bonds, so a formally empty shell has one too.", "What a shell has below the lowest energy that is counted, as in the 2s bands of N, O and F, is left out, so its count can be short.", "Energies are from the Fermi level, and states are counted down to −12 eV, or −17 for Ba 5p and Bi 6s. A shell may have gaps between its marks, so its centre is a mean and needn't be a level. Weight in a distant band can pull a mark far out, and the centre too.", "Densities of states are of both spins, and are converged to about 5%, except beside narrow peaks and in dips. Those at the Fermi level are averaged over about 0.1 eV, so beside a steep edge they take in its tail.", "The rest of the states lies in shells that aren't named, such as most elements' outer s, or in no orbital, as between the atoms. Most metals' empty p shells aren't projected on, so their neighbours' counts and shares take in part of that weight.", "The empty d shells of Ba and Sr are projected on for the shares, and not for the counts.", "The d shells of Ba and Sr are wide enough to take in part of the neighbours' states, so their weight at the Fermi level can be too high.", "These states are calculated without spin–orbit coupling, which would split Ba 5p and Bi 6p."], "caution": "The crystal's structure or ground state is in some doubt; see the notes after the results.", "structure": {"cell": {"a": 8.73}, "sites": [["Ba", "8c", 0.25, 0.25, 0.25], ["Sr", "2a", 0, 0, 0], ["Bi", "6b", 0, 0.5, 0.5], ["O", "12d", 0.25, 0, 0.5], ["O", "12e", 0.2664, 0, 0]], "relaxed_in": "r²SCAN", "starting_structure": "a calculated one from the Alexandria database"}, "values": {"filled_shells": {"Ba 5p": {"electrons_per_atom": 5.9, "centre_eV": -13.09, "lower_mark_eV": -13.2, "upper_mark_eV": -13.0}, "Bi 6s": {"electrons_per_atom": 1.1, "centre_eV": -10.13, "lower_mark_eV": -11.6, "upper_mark_eV": -4.7}, "Bi 6p": {"electrons_per_atom": 1.1, "centre_eV": -5.55, "lower_mark_eV": -7.1, "upper_mark_eV": -3.9}, "O 2p": {"electrons_per_atom": 5.1, "centre_eV": -3.51, "lower_mark_eV": -5.9, "upper_mark_eV": -2.5}}, "states_at_the_fermi_level_per_eV_per_atom": 0.14, "mean_states_per_eV_per_atom_in_ranges_from_the_fermi_level": {"−1.5 to 0 eV": 0.033, "−0.3 to 0 eV": 0.094, "0 to 0.3 eV": 0.2, "0 to 1.5 eV": 0.11}, "shares_at_the_fermi_level_percent": {"O 2p": 59, "Bi 6s": 26, "Bi 6p": 3, "Sr 4d": 3, "the rest": 9}, "states_at_the_fermi_level_per_eV_per_atom_of_its_element": {"Ba 5d": 0.003, "Sr 4d": 0.076, "Bi 6s": 0.24, "Bi 6p": 0.032, "O 2p": 0.14}}, "ground_state": {"method": "r²SCAN", "program": "our DFT code", "energy_above_hull_meV_per_atom": 35, "magnetic_order": "none"}, "notes_on_the_results": {"notes": ["Within 1.5 eV of the Fermi level the density of states, per eV and atom and averaged over about 0.1 eV, is highest (0.22) at +0.15 eV. It stays above half of that from −0.08 to +0.62 eV. Unaveraged, it is under 0.002, as in a gap or a very light band, from about −2.14 to −1.09 eV.", "The remaining notes are on the crystal's structure and ground state.", "The crystal lies 35 meV per atom above another structure of this formula, one built by analogy with a form of Ba₄PbBi₃O₁₂, in space group C2/m.", "The ground state's Fermi level lies about 1.1 eV above a gap of about 1.0 eV, with 1 electron between them for every 20 atoms.", "By the formula's charges, its Bi has a partly filled s shell, so in the real crystal those ions may split into two valences and open a gap. In our tests BaBiO₃, SrBiO₃ and BiO₂ were metals with one Bi site, but had gaps in lower forms with two."]}, "run_times": {"this_property": ["Our DFT code, r²SCAN single point with density of states, 2 runs (20 atoms, 6×6×6 k-mesh, 11×11×11 k-mesh for the density of states): 18 to 25 s each on 16 vCPUs (AMD EPYC).", "Of these, the runs added for the analysis of the shells (methods run: r²SCAN) used 4.8 vCPU-minutes.", "Of these, the runs added for the analysis of the Fermi level (methods run: r²SCAN) used 6.7 vCPU-minutes.", "A calculation may also rest on runs that weren't added for it."]}}